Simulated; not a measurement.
{"formula": "C8H18N2S", "space_group": "P-1", "property": "electric field gradients and quadrupole couplings", "method": {"name": "r²SCAN+rVV10", "program": "dft", "known_error": "In our tests on 74 crystals, 83 quadrupole couplings of various elements lay typically 10% from the measured ones, and within 25% four times in five, though small ones can be far off."}, "notes": ["The gradients are for atoms at rest. Vzz is the tensor's principal value of largest size. A coupling is the size of eQVzz/h, for the isotope's tabulated quadrupole moment Q (Stone, IAEA, INDC(NDS)-0833, 2021). A site's number counts its element's sites in the structure's order.", "Our tests had no ²H, and no ¹⁴N in a molecule. Where water or a CH₃, NH₃ or NH₄ group turns, a measured coupling is an average, and can be far smaller.", "The remaining notes are on the crystal's structure and ground state.", "In a crystal of molecules, the gap in r²SCAN+rVV10 was typically 35 to 45% narrower than by G₀W₀ in our tests."], "caution": "Some of these results are doubtful; see the notes after them.", "values": {"sites": {"C1": {"Vzz_1e21_V_per_m2": 0.8, "asymmetry": 0.6}, "C2": {"Vzz_1e21_V_per_m2": 0.45, "asymmetry": 0.47}, "C3": {"Vzz_1e21_V_per_m2": 2.63, "asymmetry": 0.05}, "C4": {"Vzz_1e21_V_per_m2": 0.77, "asymmetry": 0.29}, "C5": {"Vzz_1e21_V_per_m2": 0.72, "asymmetry": 0.72}, "C6": {"Vzz_1e21_V_per_m2": 0.69, "asymmetry": 0.7}, "C7": {"Vzz_1e21_V_per_m2": 2.67, "asymmetry": 0.04}, "C8": {"Vzz_1e21_V_per_m2": 0.41, "asymmetry": 0.5}, "H1": {"Vzz_1e21_V_per_m2": 2.82, "asymmetry": 0.03, "isotope": "2H", "quadrupole_coupling_size_MHz": 0.195, "highest_NQR_line_MHz": 0.147}, "H2": {"Vzz_1e21_V_per_m2": 2.81, "asymmetry": 0.03, "isotope": "2H", "quadrupole_coupling_size_MHz": 0.194, "highest_NQR_line_MHz": 0.147}, "H3": {"Vzz_1e21_V_per_m2": 2.79, "asymmetry": 0.03, "isotope": "2H", "quadrupole_coupling_size_MHz": 0.193, "highest_NQR_line_MHz": 0.146}, "H4": {"Vzz_1e21_V_per_m2": 2.78, "asymmetry": 0.02, "isotope": "2H", "quadrupole_coupling_size_MHz": 0.192, "highest_NQR_line_MHz": 0.145}, "H5": {"Vzz_1e21_V_per_m2": 2.8, "asymmetry": 0.02, "isotope": "2H", "quadrupole_coupling_size_MHz": 0.193, "highest_NQR_line_MHz": 0.146}, "H6": {"Vzz_1e21_V_per_m2": 2.82, "asymmetry": 0.03, "isotope": "2H", "quadrupole_coupling_size_MHz": 0.195, "highest_NQR_line_MHz": 0.148}, "H7": {"Vzz_1e21_V_per_m2": 2.81, "asymmetry": 0.03, "isotope": "2H", "quadrupole_coupling_size_MHz": 0.195, "highest_NQR_line_MHz": 0.147}, "H8": {"Vzz_1e21_V_per_m2": 2.74, "asymmetry": 0.04, "isotope": "2H", "quadrupole_coupling_size_MHz": 0.189, "highest_NQR_line_MHz": 0.143}, "H9": {"Vzz_1e21_V_per_m2": 2.81, "asymmetry": 0.02, "isotope": "2H", "quadrupole_coupling_size_MHz": 0.194, "highest_NQR_line_MHz": 0.147}, "H10": {"Vzz_1e21_V_per_m2": 2.81, "asymmetry": 0.03, "isotope": "2H", "quadrupole_coupling_size_MHz": 0.194, "highest_NQR_line_MHz": 0.147}, "H11": {"Vzz_1e21_V_per_m2": 2.77, "asymmetry": 0.02, "isotope": "2H", "quadrupole_coupling_size_MHz": 0.191, "highest_NQR_line_MHz": 0.145}, "H12": {"Vzz_1e21_V_per_m2": 2.8, "asymmetry": 0.03, "isotope": "2H", "quadrupole_coupling_size_MHz": 0.193, "highest_NQR_line_MHz": 0.146}, "H13": {"Vzz_1e21_V_per_m2": 2.83, "asymmetry": 0.03, "isotope": "2H", "quadrupole_coupling_size_MHz": 0.195, "highest_NQR_line_MHz": 0.148}, "H14": {"Vzz_1e21_V_per_m2": 2.81, "asymmetry": 0.03, "isotope": "2H", "quadrupole_coupling_size_MHz": 0.194, "highest_NQR_line_MHz": 0.147}, "H15": {"Vzz_1e21_V_per_m2": 2.8, "asymmetry": 0.02, "isotope": "2H", "quadrupole_coupling_size_MHz": 0.194, "highest_NQR_line_MHz": 0.146}, "H16": {"Vzz_1e21_V_per_m2": 2.75, "asymmetry": 0.02, "isotope": "2H", "quadrupole_coupling_size_MHz": 0.19, "highest_NQR_line_MHz": 0.143}, "H17": {"Vzz_1e21_V_per_m2": 2.72, "asymmetry": 0.03, "isotope": "2H", "quadrupole_coupling_size_MHz": 0.188, "highest_NQR_line_MHz": 0.142}, "H18": {"Vzz_1e21_V_per_m2": 2.81, "asymmetry": 0.03, "isotope": "2H", "quadrupole_coupling_size_MHz": 0.194, "highest_NQR_line_MHz": 0.147}, "N1": {"Vzz_1e21_V_per_m2": -5.79, "asymmetry": 0.92, "Vzz_axis": "at 56° to its shortest bond (to C)", "isotope": "14N", "quadrupole_coupling_size_MHz": 2.86, "highest_NQR_line_MHz": 2.8}, "N2": {"Vzz_1e21_V_per_m2": -6.77, "asymmetry": 0.48, "Vzz_axis": "at 62° to its shortest bond (to C)", "isotope": "14N", "quadrupole_coupling_size_MHz": 3.35, "highest_NQR_line_MHz": 2.91}, "S": {"Vzz_1e21_V_per_m2": -12.9, "asymmetry": 0.28, "isotope": "33S", "quadrupole_coupling_size_MHz": 21.7, "highest_NQR_line_MHz": 11.0}}}, "structure": {"cell": {"a": 5.848, "b": 9.136, "c": 9.729, "alpha": 71.92, "beta": 88.16, "gamma": 85.35}, "sites": [["C", "2i", 0.0014, 0.245, 0.1284], ["C", "2i", 0.0247, 0.5986, 0.7009], ["C", "2i", 0.1265, 0.285, 0.2463], ["C", "2i", 0.211, 0.146, 0.7664], ["C", "2i", 0.3544, 0.3522, 0.1884], ["C", "2i", 0.4537, 0.7802, 0.1219], ["C", "2i", 0.4661, 0.1755, 0.7493], ["C", "2i", 0.4974, 0.6931, 0.3899], ["H", "2i", 0.042, 0.6494, 0.9602], ["H", "2i", 0.0656, 0.4938, 0.7907], ["H", "2i", 0.0623, 0.4323, 0.3828], ["H", "2i", 0.108, 0.1654, 0.0856], ["H", "2i", 0.1574, 0.8076, 0.8287], ["H", "2i", 0.1102, 0.2515, 0.7681], ["H", "2i", 0.1844, 0.6482, 0.6555], ["H", "2i", 0.1539, 0.1122, 0.6755], ["H", "2i", 0.1792, 0.0552, 0.867], ["H", "2i", 0.2711, 0.7611, 0.1321], ["H", "2i", 0.3159, 0.6709, 0.4066], ["H", "2i", 0.3232, 0.4546, 0.0945], ["H", "2i", 0.4391, 0.3869, 0.2705], ["H", "2i", 0.4077, 0.412, 0.6177], ["H", "2i", 0.468, 0.2684, 0.1556], ["H", "2i", 0.4397, 0.2818, 0.5158], ["H", "2i", 0.4829, 0.8703, 0.0203], ["H", "2i", 0.4512, 0.3265, 0.8819], ["N", "2i", 0.1641, 0.1478, 0.3737], ["N", "2i", 0.4075, 0.9739, 0.2436], ["S", "2i", 0.2917, 0.9924, 0.3831]], "relaxed_in": "r²SCAN+rVV10", "starting_structure": "a measured one from the Crystallography Open Database"}, "ground_state": {"method": "r²SCAN+rVV10", "program": "dft", "energy_above_hull_meV_per_atom": 149, "magnetic_order": "none"}, "notes_on_the_results": {"notes": ["By Löwdin's projections, N1's p orbital along the axis of Vzz holds 1.57 electrons, and the two across it 1.25 each on average; N2's p orbital along the axis of Vzz holds 1.57 electrons, and the two across it 1.24 each on average. These counts move charge from anions to cations, so they compare only between sites with like neighbours, and to about 0.03 electron. In our tests such counts followed large changes of a gradient, but not always those of about 10%.", "Where the asymmetry is near 1, Vzz's sign and axis say little.", "The remaining notes are on the crystal's structure and ground state.", "Its volume ends 6% smaller than in the measured structure from which it began. The calculation leaves out thermal and zero-point expansion."]}, "run_times": {"this_property": ["r²SCAN+rVV10 single point with electric field gradients (58 atoms, 80 k-points): 18 s on 16 vCPUs (AMD EPYC).", "r²SCAN+rVV10 single point (58 atoms, 80 k-points): 30 s on 16 vCPUs (AMD EPYC).", "Together these used 13 vCPU-minutes."]}}